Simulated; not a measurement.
{"fragment": "N2H4", "formula": "H4N2", "covered_by": "PhMe*, 2 in the cell, or 1.1 a nm²", "abbreviations": {"PhMe": "toluene, C7H8"}, "face": "Mo(110)", "about": "Part of a network of reactions for the thermal atomic layer deposition of Mo on itself. The slab was cut from the crystal at rev-vdW-DF2's lattice (a = 3.149 Å), and is 6.7 Å thick, with its lowest 50% of atoms held. In rev-vdW-DF2's tests of this slab with Cl, CO and an adatom, a finer k-mesh than the energies' moved an energy of adsorption by up to 0.03 eV (1.5%), a wider cell (where the site was the same) by 0.02 eV (0.8%), and more held layers by 0.02 eV (0.9%), where the percentages are of those energies' mean size. ", "method": "Plane-wave PAW DFT in our DFT code. rev-vdW-DF2 made the structures and vibrations, from starts that learned potentials proposed, and r²SCAN+rVV10, optB88-vdW and RPBE are single points on those structures. optB88-vdW is close kin to rev-vdW-DF2, so their agreement shows little. RPBE has no dispersion, so it binds large fragments too weakly, to the slab and to each other. A star marks what is adsorbed. Energies are electronic, with no zero-point energy unless they say so. PET-MAD ran with D3 dispersion. The slab is Mo100, with its lowest 50 atoms held, in a cell of 1.75 nm² by 25 Å, with a dipole correction. Its k-mesh is 2×2 shifted for structures and 3×3 for energies, which are extrapolated from a Gaussian smearing of 0.2 eV. Each energy had a search for lower electronic states. rev-vdW-DF2's also tested for a magnet, and the other methods have spin only where it found one. In a bond or a structure the slab's atoms are marked (s) and the layer's (l), and z is from the slab's highest atom under the layer alone. Atoms count as bonded within 1.22 times the sum of their covalent radii plus 0.1 Å, and hollows of different stacking aren't told apart. Wavenumbers are with the slab held still, so by the reduced mass the stretch of a bond to one of its atoms is too low, by up to about half where that atom is much the lighter. The layer is held still too, so the stretch of a heavy atom's bond to one of its light atoms can be several times too low. The layer's copies are spectators, and whatever the equation names is added to them. Every structure has that same count, which stay whole on the slab but are arranged anew, and its energy is taken against the layer alone, as its own search arranged it, which needn't be the lowest way. What is added can squeeze the spectators into the rest of a small cell, which can cost more than on a wide face at this coverage. Only a metal atom that is added, bare or in a complex, may bond to spectators, and not if one of its ligands is their like. Any other bond to one counts as another species, and so as another step. Whether such a layer would form, or last at a process's temperature, isn't tested here.", "the_layer_alone_in_rev-vdW-DF2": {"copies_by_their_bonds": {"C to 1 Mo (×3); C to 2 Mo (×2); C to 3 Mo": 2}}, "known_errors": ["Against 9 binding energies of H, O and small molecules on Ru, Rh and Ir, derived from measurements, the mean absolute error was 0.33 eV (29% of the mean size) in rev-vdW-DF2, 0.49 (43%) in r²SCAN+rVV10, 0.33 (29%) in optB88-vdW and 0.29 (25%) in RPBE. In rev-vdW-DF2, all of them were too strong. RPBE's error is mostly that of NH₃ and two alkanes, which it binds too weakly or not at all. In rev-vdW-DF2, 7 differences between them of over 0.2 eV (0.61 on average) were 25% off, and 100% had the right sign. So rev-vdW-DF2 missed our pass mark (0.2 eV and 25%, with differences under 50% off and 85% right in sign). Trends between faces are barely tested. No measured case had a halogen, a precursor or a large ligand, or was on Mo or a compound.", "That check is of clean faces. Among spectators only two values were checked, water's binding among O on Ru and CO's barrier to burning among O on Rh (with 0.44 of a layer, against the measured 0.5), and the mean absolute error was 0.18 eV (20% of the mean size) in rev-vdW-DF2, 0.33 (37%) in r²SCAN+rVV10, 0.18 (21%) in optB88-vdW and 0.27 (30%) in RPBE. These are too few for a pass.", "A lower arrangement may exist. A fragment that is no step's reactant has seldom had such a start.", "Of 161 random states and tops on covered faces, a search twice as long from another seed found one lower by over 0.1 eV for 29 (18%), by 1.12 eV at most, and only a higher one for 25. It found one for 1 of the 2 that had none.", "In 14 random cases with no spin in the narrower cells, VASP's r²SCAN+rVV10 gave the saddles' heights over their two ends within 0.008 eV of this program's on average (1.0% of their mean size), and 0.04 eV at worst."], "search": "The learned potential PET-MAD relaxed 73 starts, and then 32 changes to the lowest. Another learned potential relaxed the lowest again. DFT relaxed 5 of the proposed structures. The given state is from one that was taken from the path of a step.", "reaction": "N2H4(g) → N2H4*", "its_energy_eV": {"covered": {"rev-vdW-DF2": -1.53, "r²SCAN+rVV10": -1.64, "optB88-vdW": -1.52, "RPBE": -0.71, "range": "0.93 eV, 69% of their mean size (0.12 eV without RPBE)", "signs": "agree"}, "clean": {"rev-vdW-DF2": -1.73, "r²SCAN+rVV10": -1.88, "optB88-vdW": -1.71, "RPBE": -0.91}}, "rise_from_the_clean_face_eV": {"rev-vdW-DF2": 0.21, "r²SCAN+rVV10": 0.24, "optB88-vdW": 0.2, "RPBE": 0.21, "range": "0.04 eV, 19% of their mean size (0.04 eV without RPBE)", "signs": "agree"}, "in_rev-vdW-DF2": {"bonded": "N to 1 Mo (×2)", "bonded_on_the_clean_face": "N to 1 Mo (×2)", "bonds_to_the_slab_Å": {"N1–Mo(s)": [2.3], "N4–Mo(s)": [2.28]}, "own_bonds_Å": {"N1–H2": 1.03, "N1–H3": 1.03, "N1–N4": 1.47, "N4–H5": 1.03, "N4–H6": 1.03}, "bader_charge_e": -0.0, "bader_charges_e": {"N1": -0.74, "H2": 0.36, "H3": 0.37, "N4": -0.74, "H5": 0.37, "H6": 0.37}, "work_function_eV": {"the_layer_alone": 3.99, "with_it": 3.44}, "wavenumbers_cm-1": "118 152 168 295 365 462 493 870 1025 1046 1147 1310 1519 1525 3207 3233 3302 3327", "to_the_nearest_spectators_Å": ["H2–H(l) 2.81", "H3–H(l) 3.96"], "structure_Å": "N1 0.00 0.00 2.12; H2 -0.62 0.32 2.87; H3 0.95 0.37 2.29; N4 0.10 -1.46 2.11; H5 0.77 -1.80 2.82; H6 -0.83 -1.84 2.33; Mo(s) -0.48 0.60 -0.05; Mo(s) 0.51 -2.02 -0.06; H(l) -1.99 2.77 2.63; H(l) 1.59 4.27 2.51"}, "notes": ["Some of the clean face's values are from a cell of another width."], "run_times": ["a search for a fragment's layers with the learned potential PET-MAD (175 atoms): 1,630 s on 16 vCPUs (AMD EPYC).", "anneals by molecular dynamics, and relaxations with a learned potential, and not DFT (130 atoms): 56 s on one shared H100.", "relaxations with a learned potential, and not DFT, 2 runs (130 to 136 atoms): 2 s each on one shared H100.", "rev-vdW-DF2 relaxation of a slab in our DFT code, 9 runs (130 to 136 atoms): 280 to 619 s each on 16 vCPUs (AMD EPYC, Intel Xeon).", "rev-vdW-DF2 single point on a slab in our DFT code, with a search for lower electronic states, 3 runs (130 to 136 atoms): 67 to 1,281 s each on 16 vCPUs (AMD EPYC, Intel Xeon).", "a search for a fragment's poses with the learned potential PET-MAD (106 atoms): 119 s on 16 vCPUs (AMD EPYC).", "a search for a fragment's poses among spectators with the learned potential PET-MAD (136 atoms): 541 s on 16 vCPUs (Intel Xeon).", "r²SCAN+rVV10 single point on a slab in our DFT code, with a search for lower electronic states, 2 runs (130 to 136 atoms): 305 to 367 s each on 16 vCPUs (AMD EPYC).", "optB88-vdW single point on a slab in our DFT code, with a search for lower electronic states, 2 runs (130 to 136 atoms): 108 to 139 s each on 16 vCPUs (AMD EPYC).", "RPBE single point on a slab in our DFT code, with a search for lower electronic states, 2 runs (130 to 136 atoms): 84 to 120 s each on 16 vCPUs (AMD EPYC, Intel Xeon).", "rev-vdW-DF2 force constants of an adsorbate by finite differences in our DFT code (136 atoms): 2,358 s on 16 vCPUs (Intel Xeon)."]}